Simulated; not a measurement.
{"formula": "Sr2Pt5Ga4", "space_group": "Fmmm", "property": "relaxed structure and formation energy", "method": {"name": "r²SCAN", "program": "our DFT code", "known_error": "On alloys and other crystals with few anions or none in our tests, it missed measured formation enthalpies by 0.05 eV per atom and volumes by 1.5% on average. Its competing phases and elements may have used any of our builds. Put on one zero, their energies agreed within 0.13 meV per atom in nine of ten, but about one magnetic run in fifty ended in another state."}, "notes": ["A learned potential took the relaxation's first steps, and DFT finished it. No distortion of lower symmetry was looked for, except any that an order of spins or orbitals brings, so the crystal may be unstable against one.", "The values with spin–orbit coupling rest on a further run, with no atom moved. All the others leave it out. In our tests on six compounds, our DFT code and VASP differed by 0.01 eV per atom on average in the coupling's effect on the formation energy.", "The hull is built from a list of measured and predicted phases of these elements, in the same method. Most of those were relaxed by a learned potential and then loosely by DFT, which in a few left the potential's cell as it was.", "In our tests the cohesive energies of 22 transition metals missed by 0.4 eV per atom on average, and a compound carries its elements' errors in proportion.", "The states at the Fermi level are averaged over about 0.1 eV.", "A label such as Pt1 counts that element's sites, in the structure's order.", "The formation energy is relative to fcc Sr (ferromagnetic in r²SCAN, unlike the real metal; the moments lower that metal by about 8 meV per Sr atom), fcc Pt and α-Ga.", "Our list of phases has no other structure of this formula, so none was compared."], "structure": {"cell": {"a": 5.696, "b": 9.891, "c": 15.317}, "sites": [["Sr", "8i", 0, 0, 0.3714], ["Pt", "4a", 0, 0, 0], ["Pt", "8e", 0.25, 0.25, 0], ["Pt", "8f", 0.25, 0.25, 0.25], ["Ga", "16m", 0, 0.1623, 0.1281]], "relaxed_in": "r²SCAN", "before_relaxation": {"source": "a calculated one from the Alexandria database", "space_group": "Fmmm", "cell": {"a": 5.732, "b": 9.934, "c": 15.534}, "sites": [["Sr", "8i", 0, 0, 0.3719], ["Pt", "4a", 0, 0, 0], ["Pt", "8e", 0.25, 0.25, 0], ["Pt", "8f", 0.25, 0.25, 0.25], ["Ga", "16m", 0, 0.1606, 0.1287]]}}, "values": {"formation_energy_eV_per_atom": -0.919, "energy_above_hull_meV_per_atom": 23, "cohesive_energy_eV_per_atom": 4.86, "band_gap_eV": 0.0, "states_at_fermi_level_per_eV_per_atom": 0.3, "unenhanced_sommerfeld_coefficient_mJ_per_K2_per_mol_of_atoms": 0.7, "density_g_per_cm3": 11.0, "volume_Å3_per_atom": 19.61, "magnetic_order": "none", "formation_energy_with_spin_orbit_eV_per_atom": -0.89, "band_gap_with_spin_orbit_eV": 0.0, "states_at_fermi_level_with_spin_orbit_per_eV_per_atom": 0.32, "dimensions_of_bonding": 3, "is_polar": false, "nearest_neighbours_Å": {"Pt–Ga": 2.5, "Sr–Ga": 3.27}, "neighbours": {"Sr": "8 Ga (4 at 3.27, 2 at 3.34 and 2 at 4.06 Å), 10 Pt (4 at 3.41, 2 at 3.46 and 4 at 3.47 Å) and 1 Sr at 3.94 Å", "Pt1": "4 Ga at 2.54 Å, 4 Pt at 2.85 Å and 4 Sr at 3.46 Å [icosahedron]", "Pt2": "4 Ga at 2.57 Å, 4 Pt at 2.85 Å and 4 Sr at 3.47 Å", "Pt3": "4 Ga at 2.50 Å, 2 Pt at 2.85 Å and 4 Sr at 3.41 Å", "Ga": "5 Pt (2 at 2.50, 1 at 2.54 and 2 at 2.57 Å), 3 Ga (1 at 3.21 and 2 at 3.33 Å) and 4 Sr (2 at 3.27, 1 at 3.34 and 1 at 4.06 Å) [1 more Ga at 3.92 Å]"}, "lowest_mixture_of_other_formulas": [{"formula": "SrPt3Ga2", "space_group": "P6/mmm", "share_of_atoms": 0.545, "formation_energy_eV_per_atom": -0.947, "structure_is_by_analogy": true}, {"formula": "SrPt2Ga2", "space_group": "P4/nmm", "share_of_atoms": 0.455, "formation_energy_eV_per_atom": -0.935, "structure_is_from": "Alexandria"}], "energy_above_that_mixture_meV_per_atom": 23}, "notes_on_the_results": {"notes": ["The relaxed crystal is itself among the listed phases, one from Alexandria.", "No lower state came from starting with parallel spins.", "Its electrons could fill whole bands, but these overlap the next by at least 0.94 eV."]}, "run_times": {"relaxation_and_ground_state": ["The learned potential PET-MAD, first guess at the structure, which DFT may not use (11 atoms): 10 s on 4 vCPUs (Intel Xeon).", "Our DFT code, r²SCAN single point, 4 runs (11 atoms): from 10 s (144 k-points, light settings) to 16 s (144 k-points, spin-polarised, light settings) on 4 vCPUs (AMD EPYC), summing to 52 s.", "Our DFT code, r²SCAN single point (11 atoms, 480 k-points): 11 s on 16 vCPUs (AMD EPYC).", "Our DFT code, r²SCAN relaxation, 2 runs (11 atoms): 18 s (480 k-points, 4 steps) and 24 s (192 k-points, 5 steps) on 16 vCPUs.", "Our DFT code, r²SCAN single point with band energies (11 atoms, 240 k-points, bands at 195 k-points): 17 s on 16 vCPUs (AMD EPYC).", "Our DFT code, r²SCAN single point with density of states (11 atoms, 5×5×5 k-mesh, 10×10×10 k-mesh for the density of states): 14 s on 16 vCPUs (AMD EPYC).", "Our DFT code, r²SCAN+SOC single point with density of states (11 atoms, 5×5×5 k-mesh, 10×10×10 k-mesh for the density of states): 39 s on 16 vCPUs (AMD EPYC).", "Together these used 37 vCPU-minutes."]}}